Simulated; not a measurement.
{"formula": "Sr2Au2Sb", "space_group": "C2/m", "property": "Mössbauer parameters", "of": {"nucleus": "197Au"}, "method": {"name": "r²SCAN+rVV10", "program": "dft", "known_error": "Those of linear gold(I) were 11 to 38% too small, and those of square-planar gold(III) up to 1.9 mm/s off, most of all where the measured one is near zero."}, "notes": ["Spin–orbit coupling is left out, which can move the gradients at and beside Au and Sb. In our tests it moved some heavy elements' by next to nothing, and Bi's in Bi₂Se₃ by over half.", "The line was fitted to shifts from −1.47 to +2.45 mm/s, so one outside that range may be further off."], "structure": {"cell": {"a": 11.661, "b": 4.574, "c": 12.141, "beta": 117.43}, "sites": [["Sr", "4i", 0.0482, 0, 0.3622], ["Sr", "4i", 0.1941, 0, 0.1005], ["Au", "4i", 0.3726, 0, 0.4153], ["Au", "4i", 0.4738, 0, 0.1062], ["Sb", "4i", 0.2645, 0, 0.6833]], "relaxed_in": "r²SCAN+rVV10", "starting_structure": "a calculated one from the Alexandria database"}, "values": {"sites": {"Au1": {"isomer_shift_mm_per_s": null, "quadrupole_splitting_mm_per_s": 4.99, "Vzz_1e21_V_per_m2": 47.0, "asymmetry": 0.04, "Vzz_axis": "at 89° to its shortest bond (to Au)"}, "Au2": {"isomer_shift_mm_per_s": null, "quadrupole_splitting_mm_per_s": -2.68, "Vzz_1e21_V_per_m2": -24.1, "asymmetry": 0.55, "Vzz_axis": "towards a neighbouring Sb"}}}, "ground_state": {"method": "r²SCAN+rVV10", "program": "dft", "energy_above_hull_meV_per_atom": 96, "magnetic_order": "none"}, "notes_on_the_results": {"notes": ["The parameters are for atoms at rest. Velocities are for the γ ray of 77.3 keV. The splitting has the sign of eQVzz, for the ground level's tabulated quadrupole moment Q of +547 mb (Stone, IAEA, INDC(NDS)-0833, 2021). A site's number counts its element's sites in the structure's order.", "At Au1 the isomer shift comes out as +3.76 mm/s.", "At Au2 the isomer shift comes out as +6.10 mm/s.", "By Löwdin's projections in the DFT code, Au1's d orbitals hold 9.68 electrons, and dxy + dx²−y² − (dxz + dyz)/2 − dz² is −0.04, with z along the axis of Vzz; Au2's d orbitals hold 9.72 electrons, and dxy + dx²−y² − (dxz + dyz)/2 − dz² is +0.03, with z along the axis of Vzz. These counts move charge from anions to cations, so they compare only between sites with like neighbours, and to about 0.03 electron. A positive imbalance makes Vzz more positive, but uneven p orbitals, which aren't counted, often outweigh it.", "The isomer shift is against a source in Pt, from the density at the nucleus by a straight line that is fitted to the measured shifts of 12 sites. It misses those by nearly a fifth of their range, so the shift isn't given as a value."]}, "run_times": {"this_property": ["r²SCAN+rVV10 single point with electric field gradients (10 atoms, 1,512 k-points): 38 s on 16 vCPUs (Intel Xeon).", "r²SCAN+rVV10 single point with electric field gradients on a coarser k-mesh as a check (10 atoms, 800 k-points): 37 s on 16 vCPUs (Intel Xeon).", "r²SCAN+rVV10 single point (10 atoms, 384 k-points): 38 s on 16 vCPUs (Intel Xeon).", "Together these used 30 vCPU-minutes."]}}